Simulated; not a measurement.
{"formula": "HfTi6Sn6", "space_group": "P6/mmm", "property": "orbital make-up of the electronic states", "method": {"name": "r²SCAN, with Löwdin's projections of the states", "program": "our DFT code", "known_error": "In our tests on 61 crystals, our DFT code and VASP agreed within 0.05 eV on a centre and 1 point on a share nine times in ten, but another choice of orbitals often changes a share by 10 to 60% of itself, and typically moves a centre by 0.1 eV, or by 0.3 for an early metal's d and 0.7 for a metal's p."}, "notes": ["Our DFT code projects the states on free atoms' orbitals, made orthogonal by Löwdin's method, and our own script averages over energy, so counts and shares are approximate.", "A shell's centre is the mean energy of the middle 80% of its filled states, over all its element's atoms, and its marks are the means around their 10% and 90% points. Its count includes its share of the bonds, so a formally empty shell has one too.", "Energies are from the Fermi level, and states are counted down to −17 eV. A shell may have gaps between its marks, so its centre is a mean and needn't be a level. Weight in a distant band can pull a mark far out, and the centre too.", "Densities of states are of both spins, and are converged to about 5%, except beside narrow peaks and in dips. Those at the Fermi level are averaged over about 0.1 eV, so beside a steep edge they take in its tail.", "The rest of the states lies in shells that aren't named, such as most elements' outer s, or in no orbital, as between the atoms. Most metals' empty p shells aren't projected on, so their neighbours' counts and shares take in part of that weight.", "These states are calculated without spin–orbit coupling, which would split Hf 5d and Sn 5p.", "The remaining notes are on the crystal's structure and ground state.", "r²SCAN can give a metal moments that are too large, or that the real one lacks, and can choose the wrong order."], "values": {"filled_shells": {"Hf 5d": {"electrons_per_atom": 3.1, "centre_eV": -1.8, "lower_mark_eV": -5.9, "upper_mark_eV": -0.3}, "Ti 3d": {"electrons_per_atom": 3.0, "centre_eV": -1.55, "lower_mark_eV": -4.1, "upper_mark_eV": -0.3}, "Sn 5s": {"electrons_per_atom": 1.4, "centre_eV": -7.57, "lower_mark_eV": -9.5, "upper_mark_eV": -3.9}, "Sn 5p": {"electrons_per_atom": 2.9, "centre_eV": -2.72, "lower_mark_eV": -5.9, "upper_mark_eV": -1.0}}, "states_at_the_fermi_level_per_eV_per_atom": 0.48, "mean_states_per_eV_per_atom_in_ranges_from_the_fermi_level": {"−1.5 to 0 eV": 0.84, "−0.3 to 0 eV": 0.63, "0 to 0.3 eV": 0.51, "0 to 1.5 eV": 0.73}, "shares_at_the_fermi_level_percent": {"Ti 3d": 68, "Sn 5p": 14, "Hf 5d": 13, "Sn 5s": 1, "the rest": 5}, "states_at_the_fermi_level_per_eV_per_atom_of_its_element": {"Hf 5d": 0.79, "Ti 3d": 0.7, "Sn 5s": 0.014, "Sn 5p": 0.14}}, "structure": {"cell": {"a": 5.662, "c": 9.521}, "sites": [["Hf", "1a", 0, 0, 0], ["Ti", "6i", 0.5, 0, 0.2462], ["Sn", "2c", "1/3", "2/3", 0], ["Sn", "2d", "1/3", "2/3", 0.5], ["Sn", "2e", 0, 0, 0.3132]], "relaxed_in": "r²SCAN", "starting_structure": "a calculated one from the Alexandria database"}, "ground_state": {"method": "r²SCAN", "program": "our DFT code", "energy_above_hull_meV_per_atom": 6, "magnetic_order": "antiferromagnetic"}, "notes_on_the_results": {"notes": ["Within 1.5 eV of the Fermi level the density of states, per eV and atom and averaged over about 0.1 eV, is highest (1.40) at −1.20 eV. It stays above half of that from −1.98 to −0.83 eV, which reaches beyond those 1.5 eV. Within 1.5 eV of the Fermi level it is lowest (0.41) at +0.10 eV."]}, "run_times": {"this_property": ["Our DFT code, r²SCAN single point with density of states (26 atoms, 147 k-points, 784-point k-mesh for the density of states, spin-polarised): 2.5 min on 16 vCPUs (Intel Xeon)."]}}